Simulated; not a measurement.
{"formula": "Ba7SrTi8O24", "space_group": "I4mm", "property": "pair of antisites", "of": {"defect": "Ba and Sr on each other's sites", "charge": 0}, "method": {"name": "r²SCAN supercell, relaxed in a fixed cell", "program": "dft", "known_error": "It wasn't checked against measurement; in seven tests a larger cell changed it by up to 0.34 eV, and may change it by more where the two atoms aren't neighbours or leave their sites."}, "notes": ["Two nearby atoms of unlike elements, from among Ba, Sr and Ti, were exchanged in a supercell of 80 atoms that repeats every 9.9 Å, and all atoms were relaxed in the fixed cell.", "Only the neutral defect was calculated, though in a crystal with a gap a charged one may cost less.", "An element's sites are numbered in the order in which the structure lists them.", "The remaining notes are on the crystal's structure and ground state.", "The gap in r²SCAN is typically 20 to 30% too narrow, by our tests."], "values": {"energy_to_exchange_two_nearby_atoms_eV": -0.01}, "structure": {"cell": {"a": 7.928, "c": 16.353}, "sites": [["Ba", "2a", 0, 0, 0], ["Ba", "2a", 0, 0, 0.2486], ["Ba", "2a", 0, 0, 0.4981], ["Ba", "4b", 0, 0.5, 0.2488], ["Ba", "4b", 0, 0.5, 0.499], ["Sr", "2a", 0, 0, 0.7528], ["Ti", "8c", 0.2482, 0.2482, 0.6292], ["Ti", "8c", 0.2489, 0.2489, 0.8774], ["O", "8c", 0.2455, 0.2455, 0.7406], ["O", "8c", 0.2494, 0.2494, 0.9894], ["O", "8d", 0.2466, 0, 0.8671], ["O", "8d", 0.2481, 0, 0.6189], ["O", "8d", 0.251, 0, 0.1201], ["O", "8d", 0.2511, 0, 0.3679]], "relaxed_in": "r²SCAN", "starting_structure": "an ordered model of a disordered alloy, made by putting other elements into a structure from the Materials Project or the Crystallography Open Database and relaxing it with the learned potential PET-OMat"}, "ground_state": {"method": "r²SCAN", "program": "dft", "energy_above_hull_meV_per_atom": 4, "magnetic_order": "none"}, "notes_on_the_results": {"notes": ["The cheapest pair is Ba4–Sr (3.96 Å), whose exchange takes −0.01 eV. Since that is below zero, the crystal is lower with some atoms exchanged than in this order.", "The mean distance to the atoms that were nearest to each site goes from 2.83 to 2.80 Å with Sr on Ba4's site (12 O, which end at 2.69 to 2.95 Å) and from 2.80 to 2.83 Å with Ba on Sr's site (12 O).", "The crystal's gap in r²SCAN is 2.24 eV, and the swap leaves no level deep in it, and no free electrons or holes.", "A learned potential (PET-OMat) gave DFT its first guesses, and found no other low minimum by pushing the atoms around this pair, leaving aside any in which it goes back. Also relaxed: Ba1–Sr (4.04 Å), 0.03 eV higher; Ba3–Sr (4.17 Å), 0.03 eV higher; Ba5–Sr (5.65 Å), 0.03 eV higher; another Ba5–Sr (5.65 Å), 0.03 eV higher; Ba2–Sr (5.61 Å), 0.04 eV higher. Further pairs were relaxed only with that potential, which puts Sr–Ti2 (3.46 Å), Sr–Ti1 (3.44 Å), Ba2–Ti1 (3.43 Å) and 9 more higher, though it can misrank them."]}, "run_times": {"this_property": ["The learned potential PET-OMat, relaxations of a supercell with an antisite pair (80 atoms, 18 defect positions): 99 s on 16 vCPUs (AMD EPYC).", "r²SCAN relaxation in a fixed cell, 6 runs (80 atoms, 8 k-points): from 26 s (4 steps) to 42 s (5 steps) on 16 vCPUs (AMD EPYC), summing to 3.5 min.", "r²SCAN single point, 15 runs (80 atoms): from 29 s (16 k-points) to 74 s (8 k-points, spin-polarised) on 16 vCPUs (AMD EPYC), summing to 11 min.", "r²SCAN single point, 2 runs (40 atoms): 27 s (16 k-points) and 33 s (32 k-points) on 4 vCPUs (AMD EPYC).", "Together these used 4.3 vCPU-hours.", "Its runs, timed or not, include those on the perfect crystal."]}}